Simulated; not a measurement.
{"formula": "Lu5Sn3", "space_group": "P6_3/mcm", "property": "cell", "units": {"volume": "Å³ per atom", "a": "Å", "c": "Å"}, "notes": ["A calculated cell leaves out zero-point and thermal expansion, unless its method names them.", "The starting structure is a calculated one from the Materials Project, with 16 atoms in the primitive cell.", "A method without structure_from relaxed the crystal itself. Its time sums all of its runs on this crystal, with any search of magnetic orders. A method with structure_from starts from that ground state, whose runs its time leaves out, and so does one with relaxed_again_from, which then relaxes the crystal by its own method. Runs on elements and free atoms, which many crystals share, are mostly left out too. Machines differ, so like runs' times can differ severalfold. K-points are counted before symmetry."], "calculated": {"learned potentials": [{"method": "MACE-MPA-0 (a learned potential that was trained on PBE), at its own relaxed structure and not DFT's", "program": "UPET 0.3.1; MACE 0.3.16; ASE 3.30", "calculation": "a look by learned potentials", "values": {"volume": 26.71}, "vCPU_hours": 0.22, "longest_run": "The learned potentials MACE-MPA-0, PET-MAD, PET-OMat and PET-OMATPES, relaxation in each (36 atoms): 50 s on 4 vCPUs (AMD EPYC)", "time_is_shared_with": ["PET-MAD", "PET-OMATPES", "PET-OMat"]}, {"method": "PET-MAD (a learned potential that was trained on r²SCAN), at its own relaxed structure and not DFT's", "program": "UPET 0.3.1; MACE 0.3.16; ASE 3.30", "calculation": "a look by learned potentials", "values": {"volume": 25.82}, "vCPU_hours": 0.22, "longest_run": "The learned potentials MACE-MPA-0, PET-MAD, PET-OMat and PET-OMATPES, relaxation in each (36 atoms): 50 s on 4 vCPUs (AMD EPYC)", "time_is_shared_with": ["PET-OMATPES", "PET-OMat", "MACE-MPA-0"]}, {"method": "PET-OMat (a learned potential that was trained on PBE), at its own relaxed structure and not DFT's", "program": "UPET 0.3.1; MACE 0.3.16; ASE 3.30", "calculation": "a look by learned potentials", "values": {"volume": 26.54}, "vCPU_hours": 0.22, "longest_run": "The learned potentials MACE-MPA-0, PET-MAD, PET-OMat and PET-OMATPES, relaxation in each (36 atoms): 50 s on 4 vCPUs (AMD EPYC)", "time_is_shared_with": ["PET-MAD", "PET-OMATPES", "MACE-MPA-0"]}, {"method": "PET-OMATPES (a learned potential that was trained on r²SCAN), at its own relaxed structure and not DFT's", "program": "UPET 0.3.1; MACE 0.3.16; ASE 3.30", "calculation": "a look by learned potentials", "values": {"volume": 26.13}, "vCPU_hours": 0.22, "longest_run": "The learned potentials MACE-MPA-0, PET-MAD, PET-OMat and PET-OMATPES, relaxation in each (36 atoms): 50 s on 4 vCPUs (AMD EPYC)", "time_is_shared_with": ["PET-MAD", "PET-OMat", "MACE-MPA-0"]}], "the local density approximation": [{"method": "LDA", "program": "our DFT code", "values": {"volume": 24.46, "a": 8.546, "c": 6.188}, "vCPU_hours": 0.23, "longest_run": "Our DFT code, LDA single point (16 atoms, 288 k-points): 44 s on 4 vCPUs (AMD EPYC)"}], "GGAs": [{"method": "AM05", "program": "VASP 6.6.1", "values": {"volume": 25.5, "a": 8.66, "c": 6.282}}, {"method": "BLYP", "program": "our DFT code", "values": {"volume": 27.62, "a": 8.856, "c": 6.506}, "vCPU_hours": 0.33, "longest_run": "Our DFT code, BLYP single point (16 atoms, 288 k-points): 52 s on 4 vCPUs (AMD EPYC)"}, {"method": "PBE", "program": "VASP 6.6.1", "values": {"volume": 26.61, "a": 8.772, "c": 6.389}}, {"method": "PBE", "program": "our DFT code", "values": {"volume": 26.53, "a": 8.766, "c": 6.378}, "vCPU_hours": 0.29, "longest_run": "Our DFT code, PBE single point (16 atoms, 96 k-points, spin-polarised, light settings): 35 s on 4 vCPUs (AMD EPYC)"}, {"method": "PBEsol", "program": "our DFT code", "values": {"volume": 25.36, "a": 8.645, "c": 6.27}, "vCPU_hours": 0.23, "longest_run": "Our DFT code, PBEsol single point (16 atoms, 288 k-points): 40 s on 4 vCPUs (Intel Xeon)"}, {"method": "PBEsol", "program": "VASP 6.6.1", "values": {"volume": 25.47, "a": 8.653, "c": 6.283}}, {"method": "revPBE", "program": "our DFT code", "values": {"volume": 27.14, "a": 8.828, "c": 6.435}, "vCPU_hours": 0.95, "longest_run": "Our DFT code, revPBE single point (16 atoms, 96 k-points, spin-polarised, light settings): 61 s on 16 vCPUs (Intel Xeon)"}, {"method": "RPBE", "program": "our DFT code", "values": {"volume": 27.38, "a": 8.851, "c": 6.456}, "vCPU_hours": 0.7, "longest_run": "Our DFT code, RPBE single point (16 atoms, 96 k-points, spin-polarised, light settings): 40 s on 4 vCPUs (AMD EPYC)"}], "GGAs with dispersion forces": [{"method": "BEEF-vdW", "program": "VASP 6.6.1", "values": {"volume": 26.79, "a": 8.797, "c": 6.394}}, {"method": "optB86b-vdW", "program": "VASP 6.6.1", "values": {"volume": 25.75, "a": 8.682, "c": 6.311}}, {"method": "optB88-vdW", "program": "VASP 6.6.1", "values": {"volume": 26.13, "a": 8.718, "c": 6.352}}, {"method": "PBE+D3", "program": "our DFT code", "values": {"volume": 25.57, "a": 8.675, "c": 6.277}, "vCPU_hours": 0.33, "longest_run": "Our DFT code, PBE+D3 single point (16 atoms, 288 k-points): 43 s on 4 vCPUs (Intel Xeon)"}, {"method": "rev-vdW-DF2", "program": "VASP 6.6.1", "values": {"volume": 25.94, "a": 8.702, "c": 6.329}}, {"method": "revPBE+D3", "program": "our DFT code", "values": {"volume": 25.37, "a": 8.658, "c": 6.254}, "vCPU_hours": 0.28, "longest_run": "Our DFT code, revPBE+D3 single point (16 atoms, 288 k-points): 25 s on 4 vCPUs (AMD EPYC)"}, {"method": "rVV10", "program": "VASP 6.6.1", "values": {"volume": 26.67, "a": 8.788, "c": 6.381}}, {"method": "vdW-DF-cx", "program": "VASP 6.6.1", "values": {"volume": 25.48, "a": 8.657, "c": 6.282}}, {"method": "vdW-DF2", "program": "VASP 6.6.1", "values": {"volume": 28.21, "a": 8.928, "c": 6.54}}, {"method": "vdW-DF3-opt2", "program": "VASP 6.6.1", "values": {"volume": 25.79, "a": 8.687, "c": 6.314}}], "meta-GGAs": [{"method": "LAK", "program": "VASP 6.6.1", "values": {"volume": 27.09, "a": 8.825, "c": 6.426}}, {"method": "MS2", "program": "VASP 6.6.1", "values": {"volume": 25.19, "a": 8.644, "c": 6.228}}, {"method": "OFR2", "program": "VASP 6.6.1", "values": {"volume": 25.58, "a": 8.655, "c": 6.308}}, {"method": "r²SCAN", "program": "our DFT code", "values": {"volume": 26.14, "a": 8.717, "c": 6.356}, "vCPU_hours": 1.3, "longest_run": "Our DFT code, r²SCAN single point (16 atoms, 96 k-points, spin-polarised, light settings): 57 s on 16 vCPUs (AMD EPYC)"}, {"method": "r²SCAN", "program": "VASP 6.6.1", "values": {"volume": 26.34, "a": 8.733, "c": 6.38}}, {"method": "r²SCAN", "program": "ABINIT 10.8.3", "values": {"volume": 26.06, "a": 8.704, "c": 6.355}}, {"method": "r²SCAN+D3", "program": "our DFT code", "values": {"volume": 25.72, "a": 8.676, "c": 6.312}, "vCPU_hours": 1.0, "longest_run": "Our DFT code, r²SCAN+D3 single point (16 atoms, 288 k-points): 57 s on 4 vCPUs (AMD EPYC)"}, {"method": "r²SCAN+D4", "program": "our DFT code", "values": {"volume": 25.94, "a": 8.697, "c": 6.335}, "vCPU_hours": 1.3, "longest_run": "Our DFT code, r²SCAN+D4 single point (16 atoms, 96 k-points, spin-polarised, light settings): 81 s on 16 vCPUs (Intel Xeon)"}, {"method": "r²SCAN+rVV10", "program": "our DFT code", "values": {"volume": 25.78, "a": 8.683, "c": 6.316}, "vCPU_hours": 1.3, "longest_run": "Our DFT code, r²SCAN+rVV10 single point (32 atoms, 48 k-points, spin-polarised, light settings): 69 s on 16 vCPUs (AMD EPYC)"}], "hybrid functionals": [{"method": "B3LYP", "program": "our DFT code", "values": {"volume": 27.24, "a": 8.813, "c": 6.479}, "vCPU_hours": 4.7, "longest_run": "Our DFT code, B3LYP relaxation (16 atoms, 36 k-points, 5 steps): 6.7 min on 32 vCPUs (AMD EPYC)"}, {"method": "HSE06", "program": "our DFT code", "values": {"volume": 26.55, "a": 8.757, "c": 6.397}, "vCPU_hours": 3.5, "longest_run": "Our DFT code, HSE06 relaxation (16 atoms, 36 k-points, 4 steps): 4.0 min on 32 vCPUs (AMD EPYC)"}, {"method": "HSE06+D3", "program": "our DFT code", "values": {"volume": 25.22, "a": 8.627, "c": 6.261}, "vCPU_hours": 6.2, "longest_run": "Our DFT code, HSE06+D3 relaxation (16 atoms, 36 k-points, 4 steps): 9.2 min on 32 vCPUs (AMD EPYC)"}, {"method": "HSEsol", "program": "our DFT code", "values": {"volume": 25.75, "a": 8.673, "c": 6.325}, "vCPU_hours": 9.6, "longest_run": "Our DFT code, HSEsol relaxation (16 atoms, 36 k-points, 4 steps): 16 min on 32 vCPUs (Intel Xeon)"}, {"method": "PBE0", "program": "our DFT code", "values": {"volume": 26.51, "a": 8.753, "c": 6.392}, "vCPU_hours": 4.0, "longest_run": "Our DFT code, PBE0 relaxation (16 atoms, 36 k-points, 4 steps): 5.4 min on 32 vCPUs (AMD EPYC)"}, {"method": "r²SCAN0", "program": "our DFT code", "values": {"volume": 26.33, "a": 8.728, "c": 6.386}, "vCPU_hours": 4.8, "longest_run": "Our DFT code, r²SCAN0 relaxation (16 atoms, 36 k-points, 4 steps): 6.8 min on 32 vCPUs (Intel Xeon)"}, {"method": "r²SCANh", "program": "our DFT code", "values": {"volume": 26.22, "a": 8.721, "c": 6.369}, "vCPU_hours": 3.8, "longest_run": "Our DFT code, r²SCANh relaxation (16 atoms, 36 k-points, 4 steps): 4.9 min on 32 vCPUs (AMD EPYC)"}]}, "without_a_value": [{"methods": ["HSE06 in VASP"], "why": "It gave no result. The cell is over our size limit for HSE06 in VASP, which counts its volume, electrons and k-points."}, {"methods": ["SCAN in VASP"], "why": "It gave no result. The electrons did not reach self-consistency."}, {"methods": ["revTPSS in VASP"], "why": "Our set-up doesn't run it."}, {"methods": ["r²SCAN-L in VASP"], "why": "Our set-up doesn't run it."}]}